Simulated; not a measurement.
{"formula": "KAg2IrBr8", "space_group": "P-1", "property": "plasma frequency and Fermi velocity", "method": {"name": "r²SCAN+rVV10", "program": "The DFT code and BoltzTraP2 26.3.1", "known_error": "In our tests on 28 metals, its plasma frequencies missed the measured ones by 13% in the median and were mostly too high, most of all in the magnets Fe and FeSn, at 1.7 and 2.6 times the measured."}, "notes": ["BoltzTraP2 interpolated the bands from 2596 irreducible k-points. The sums over the Fermi surface are at 300 K, without spin–orbit coupling. The plasma frequency is Drude's, unscreened. All electrons are taken to have one mean free path λ, which isn't calculated. Correlations that make electrons heavier are left out."], "caution": "The crystal's structure or ground state is in some doubt; see the notes after the results.", "values": {"plasma_frequency_eV": 1.1, "rms_fermi_velocity_1e5_m_per_s": 1.84, "resistivity_times_mean_free_path_1e-16_ohm_m2": 78.4, "lowest_plasma_frequency_eV": 0.56, "highest_plasma_frequency_eV": 1.5, "resistivity_times_mean_free_path_along_best_axis_1e-16_ohm_m2": 44.9, "resistivity_times_mean_free_path_along_worst_axis_1e-16_ohm_m2": 229}, "structure": {"cell": {"a": 6.176, "b": 6.657, "c": 8.67, "alpha": 90.28, "beta": 96.38, "gamma": 109.62}, "sites": [["K", "1a", 0, 0, 0], ["Ag", "2i", 0.0092, 0.4799, 0.7533], ["Ir", "1b", 0, 0, 0.5], ["Br", "2i", 0.2327, 0.2524, 0.3229], ["Br", "2i", 0.2425, 0.7718, 0.4843], ["Br", "2i", 0.2648, 0.2248, 0.7213], ["Br", "2i", 0.2949, 0.6901, -0.0152]], "relaxed_in": "r²SCAN+rVV10", "starting_structure": "a calculated one from the Alexandria database"}, "ground_state": {"method": "r²SCAN+rVV10", "program": "dft", "energy_above_hull_meV_per_atom": 38, "magnetic_order": "none"}, "notes_on_the_results": {"notes": ["The plasma frequency is 1.50 eV at 17° from [101], 1.04 at 8° from b and 0.56 at 11° from [10−1], with a root mean square of 1.10. On their own k-mesh, these sums have 0.38 states per eV and atom at the Fermi level.", "The resistivity times λ is 44.9 × 10⁻¹⁶ Ω m² at 16° from [101], 86.1 at 9° from b and 229 at 13° from [10−1], with a harmonic mean of 78.4.", "The remaining notes are on the crystal's structure and ground state.", "In our runs, under 1% of the halogen-rich crystals that began from a measured structure were metals without moments. So the real crystal may distort, split its valences or take moments, and have a gap, though HSE06 seldom opened one in such a metal's own structure."]}, "run_times": {"this_property": ["r²SCAN+rVV10 single point with band energies, 9 runs (12 atoms, 168 k-points): from 24 s (bands at 127 k-points) to 60 s (bands at 912 k-points) on 16 vCPUs (Intel Xeon), summing to 5.9 min.", "BoltzTraP2, band interpolation and Boltzmann transport, 4 runs (12 atoms, 5 bands): from 2 s (127 irreducible k-points) to 30 s (2,596 irreducible k-points) on 4 vCPUs (AMD EPYC), summing to 40 s.", "Together these used 97 vCPU-minutes."]}}